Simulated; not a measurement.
{"formula": "NaInBr4", "space_group": "P2_12_12_1", "property": "spin–orbit splittings at the band edges", "method": {"name": "r²SCAN with spin–orbit coupling", "program": "dft", "known_error": "In our tests on 11 semiconductors with no atom heavier than tellurium, r²SCAN's split-off energies were typically 5% under the measured ones (in Carrier and Wei, arXiv:cond-mat/0403409), while its gaps are usually too narrow, and its spin splittings have had only one test against measurement (Sakano et al., arXiv:1205.3005)."}, "notes": ["The bands, and so the gap, were made self-consistent with spin–orbit coupling, with no atom moved.", "Coordinates of k are in the reciprocal axes of the conventional cell.", "The remaining notes are on the crystal's structure and ground state.", "The gap of a halide in r²SCAN+rVV10 is typically 25 to 35% too narrow, by our tests."], "structure": {"cell": {"a": 6.72, "b": 10.336, "c": 10.827}, "sites": [["Na", "4a", 0.0565, 0.0328, 0.145], ["In", "4a", 0.0289, 0.7431, 0.7867], ["Br", "4a", 0.1478, 0.5491, 0.9069], ["Br", "4a", 0.1527, 0.7529, 0.2086], ["Br", "4a", 0.1772, 0.9458, 0.8835], ["Br", "4a", 0.1876, 0.7427, 0.576]], "relaxed_in": "r²SCAN+rVV10", "starting_structure": "a measured one from the Crystallography Open Database"}, "values": {"r²SCAN_gap_without_the_coupling_eV": 3.26, "r²SCAN_gap_with_the_coupling_eV": 3.15, "valence_top_at": "near k = (0, 0.17, 0)", "conduction_bottom_at": "Γ", "valence_spin_splitting_meV": 29, "valence_spin_splitting_coefficient_α_eV_Å": 0.05, "conduction_spin_splitting_meV": 0, "conduction_spin_splitting_coefficient_α_eV_Å": "under 0.05"}, "ground_state": {"method": "r²SCAN+rVV10", "program": "dft", "energy_above_hull_meV_per_atom": 35, "magnetic_order": "none"}, "notes_on_the_results": {"notes": ["Without the coupling, neither edge is a threefold level that lies clear of the other bands, so no split-off energy is given.", "Spins at the valence edge: the band's two branches lie 29 meV apart. The edge lies 0.101 Å⁻¹ from Γ, where time reversal makes them meet, and 1.4 meV higher than the band there. Near Γ they part by 2αk, with a linear coefficient α of 0.05 eV Å along [0 1 0] and under 0.05 across it. The spins point towards the point or away from it, in a radial pattern. Their component along any one axis makes up at most 80% of their squared length, with each direction of k weighted by its splitting squared. But the spin–orbit field that splits the branches keeps less to one axis than the spins do, since they follow it more fully along some axes than along others. The field's share, which is the largest α² over the sum of α² along α's three principal axes, is 62%, and counts as the overall share. Rashba's pattern makes up 0% of the spins' squared length, with the same weights.", "Spins at the conduction edge: the band's two branches lie within 1 meV of each other. Near Γ they have no splitting that is linear in k, or one with a coefficient under 0.05 eV Å."]}, "run_times": {"this_property": ["r²SCAN single point (24 atoms, 16 k-points): 23 s on 4 vCPUs (AMD EPYC).", "r²SCAN single point (24 atoms, 54 k-points): 14 s on 16 vCPUs (AMD EPYC).", "r²SCAN single point with band energies, 2 runs (24 atoms, 16 k-points): 15 s (bands at 14 k-points) and 27 s (bands at 48 k-points) on 16 vCPUs (AMD EPYC).", "r²SCAN+SOC single point with band energies (24 atoms, 16 k-points, with a search for the band edges over many further k-points): 3.0 min on 16 vCPUs (AMD EPYC).", "Together these used 65 vCPU-minutes."]}}